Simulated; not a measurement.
{"formula": "NbW4Mo3", "space_group": "Pmmm", "property": "surface energy and work function", "of": {"face": "(0 1 1)", "terminations": ["WMo, with WMo at 1.00 Å and NbW at 2.01 Å beneath it as cut", "WMo, with NbW at 1.01 Å beneath it as cut"]}, "method": {"name": "r²SCAN on a slab", "program": "dft", "known_error": "In our r²SCAN tests, work functions were 0.2 eV too low on average and up to 0.7 (37 faces of 16 crystals), and five elements' mean surface energies within 21% of measurement; compounds' are untested."}, "notes": ["The surface stress is rough: in our test on one face of a metal, it went from 0.8 to 1.9 N/m with the mesh and the thickness.", "The cut breaks 31.3 W–Mo (2.72 to 2.77 Å), 12.5 W–W (3.15 to 3.21 Å), 6.3 Mo–Mo (3.16 Å), 6.3 Nb–Mo (3.19 Å) and 6.3 Nb–W (2.75 Å) bonds per nm², for the two new faces together.", "The slab's two sides differ, so its energy and stress are their means, and any pair of numbers is in the order of the terminations.", "The slab is bare and stoichiometric. A learned potential (PET-OMat) chose its cut and starting positions, from which r²SCAN relaxed it, with its middle held. A reconstruction may have been missed, and no other thickness was tried.", "The values leave out spin–orbit coupling."], "values": {"mean_surface_energy_J_per_m2": 3.66, "work_function_eV": [3.9, 3.95], "mean_tensile_surface_stress_averaged_over_directions_N_per_m": 2.8, "outer_atoms_move_out_from_slab_middle_A": [{"W": -0.2, "Mo": -0.19}, {"Mo": -0.18, "W": -0.24}]}, "structure": {"cell": {"a": 3.176, "b": 4.489, "c": 8.993}, "sites": [["Nb", "1a", 0, 0, 0], ["W", "1f", 0.5, 0.5, 0], ["W", "1h", 0.5, 0.5, 0.5], ["W", "2s", 0.5, 0, 0.2548], ["Mo", "1c", 0, 0, 0.5], ["Mo", "2r", 0, 0.5, 0.2522]], "relaxed_in": "r²SCAN", "starting_structure": "a calculated one from the Alexandria database", "slab": {"atoms": 24, "thickness_A": 12.0, "surface_cell": {"a": 3.18, "b": 10.05, "gamma": 90.0}}}, "ground_state": {"method": "r²SCAN", "program": "dft", "energy_above_hull_meV_per_atom": 28, "magnetic_order": "none"}, "notes_on_the_results": {"notes": ["Another cut of this face gives 3.63 J/m², as the mean of its two sides."]}, "run_times": {"this_property": ["The learned potential PET-OMat, first guess at the structure, which DFT may not use (8 atoms): 9 s on 4 vCPUs (AMD EPYC).", "The learned potential PET-OMat, screening and relaxations of candidate slabs, 3 runs (at most 112 atoms): from 18 s (1 face) to 97 s (12 faces) on 16 vCPUs (AMD EPYC), summing to 2.5 min.", "r²SCAN relaxation in a fixed cell, 4 runs (cell with vacuum): from 30 s (24 atoms, 60 k-points, 4 steps) to 83 s (24 atoms, 48 k-points, 5 steps) on 16 vCPUs, summing to 3.1 min.", "r²SCAN single point, 7 runs: from 10 s (8 atoms, 1,872 k-points) to 52 s (16 atoms, 234 k-points, cell with vacuum) on 16 vCPUs, summing to 3.3 min.", "Together these used 2.4 vCPU-hours.", "These runs were for 4 cuts of its faces together."]}}